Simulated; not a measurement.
{"formula": "Sr2CdPuO6", "space_group": "P2_1/c", "property": "magnetic ground state among collinear orders", "method": {"name": "r²SCAN", "program": "dft", "known_error": "On compounds of Ce, Yb and the actinides in our tests, it told rightly whether a magnet has a net moment or is an antiferromagnet in 29 of 41, and gave moments to 30 of 43 that have no magnetic order."}, "notes": ["The moments are spins alone, and a site's is that within a sphere whose radius is about 0.4 of its atom's shortest bond.", "A label such as O1 counts that element's sites, in the structure's order.", "The values with spin–orbit coupling rest on a further run, with no atom moved and the spins started along c. All the others leave it out. A small change in an actinide's spin doesn't show that the coupling matters little.", "A partly filled 5f shell has several states in r²SCAN, and a calculation can end in one that is up to 0.1 eV per atom above the lowest, with another gap and another ranking of the magnetic orders.", "The moments on plutonium are the spins alone, without the orbital moment, which opposes the spin and is usually as large or larger. The real moments on plutonium, and their order, may be quite different, or they may vanish.", "r²SCAN puts the filled 5f levels of plutonium too high and the empty ones too low, so the real gap may be much wider than r²SCAN's, as it was by 1.5 to 2 eV in our tests of three dioxides."], "caution": "Some of these results are doubtful; see the notes after them.", "values": {"magnetic_order": "antiferromagnetic", "kind_of_order_is_decided_in_this_method": true, "net_moment_μB_per_formula_unit": 0.0, "site_moments_μB": {"Pu": [2.05, -2.05], "O1": [0.07, -0.07], "O2": [0.06, -0.06], "O3": [0.06, -0.06]}, "with_spin_orbit": {"sizes_of_spin_moments_μB": {"Pu": 0.02}}, "without_it_on_the_same_k_points": {"sizes_of_spin_moments_μB": {"Pu": 2.05}}, "list_of_orders": [{"order": "the ground state's order (spins opposed in all of the Pu–Pu pairs at 5.88 Å, half at 5.92 Å and none at 6.02 Å)", "energy_meV_per_magnetic_atom": -1.7}, {"order": "spins opposed in all of the Pu–Pu pairs at 5.88 Å, half at 5.92 Å and all at 6.02 Å", "energy_meV_per_magnetic_atom": -1.4}, {"order": "spins opposed in none of the Pu–Pu pairs at 5.88 Å, half at 5.92 Å and all at 6.02 Å", "energy_meV_per_magnetic_atom": -1.1}, {"order": "spins opposed in none of the Pu–Pu pairs at 5.88 Å, all at 5.92 Å and none at 6.02 Å", "energy_meV_per_magnetic_atom": -0.6}, {"order": "parallel spins", "energy_meV_per_magnetic_atom": 0}]}, "structure": {"cell": {"a": 5.877, "b": 6.021, "c": 10.203, "beta": 125.2}, "sites": [["Sr", "4e", 0.2382, 0.0493, 0.7487], ["Cd", "2a", 0, 0, 0], ["Pu", "2d", 0.5, 0, 0.5], ["O", "4e", 0.1706, 0.1874, 0.4554], ["O", "4e", 0.2575, 0.7185, 0.4459], ["O", "4e", 0.3596, 0.0363, 0.2632]], "relaxed_in": "r²SCAN", "starting_structure": "a calculated one from the Alexandria database"}, "ground_state": {"method": "r²SCAN", "program": "dft", "energy_above_hull_meV_per_atom": 10}, "notes_on_the_results": {"notes": ["By their coarse meshes of k-points, the list's energies can be several meV off.", "Spins are opposed in all of the Pu–Pu pairs at 5.88 Å and in half at 5.92 Å. The spins form alternating (100) layers, 4.8 Å apart.", "This is the lowest state found from nine collinear starts. The list's distances and energies, per Pu, are from rougher runs with fewer k-points, on the structure relaxed from parallel spins. With the full k-points, and relaxed only where that promised a gain, this state lies 1.8 meV per Pu below parallel spins. Relaxing this order promised next to no gain, so its structure is the one to which the parallel start relaxed. The list leaves out further states, from −0.4 up.", "The ground state's band edges weren't searched for again with spin–orbit coupling, so its gap with that may be too wide.", "The moments vanish in a run with spin–orbit coupling, so the magnetic order that is given may exist only without it."]}}